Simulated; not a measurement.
{"formula": "Mg14CoMnO16", "space_group": "P4/mmm", "property": "dielectric response", "method": {"name": "r²SCAN+U (U = 2.3 eV on Co and 1.7 eV on Mn) finite displacements for the vibrations and the Born charges, by forces and Berry phases, and HSE06 perturbation theory for the electronic permittivity, at 0 K, in its magnetic order and averaged over that order's domains", "program": "dft", "known_error": "In our tests of this method on magnetic insulators in which HSE06 gave a value, most of them with a U, the electronic permittivity was typically 5% from the measured one (12 crystals, whose mean errors reached 10%), and the static one typically 7% (15, many measured at room temperature, whose mean errors reached 21%)."}, "notes": ["Perturbation theory here doesn't take r²SCAN with spin, so the electronic permittivity is HSE06's, on the same structure.", "But for a few atoms, the crystal's cell is nearly 16 copies of a smaller one. The smaller cell's bands and phonon branches are folded into this one's zone, so a gap may be direct, or a state or mode lie at Γ, only by that folding.", "The indices and the reflectance, at normal incidence, hold well below the gap and above the vibrations, and the polarisability is by Clausius and Mossotti's relation. A single permittivity is a mean over directions, and the single index and the reflectance follow from the mean electronic permittivity. The principal indices are listed lowest first, and the birefringence is their spread.", "Tensors have x along a and y in the plane of a and b, and a Born tensor is that of the atom at its site's listed position, with a row for each direction of the field. An element's sites are numbered in the structure's order.", "The listed frequencies are harmonic, at Γ and transverse, with each degenerate set given once. Stability away from Γ wasn't calculated.", "The remaining notes are on the crystal's structure and ground state.", "In our tests on oxides, the gap in r²SCAN with a U missed measured ones by 0.5 eV on average, and was about as often too wide as too narrow.", "r²SCAN+U can choose the wrong magnetic order, or give one to a crystal that really has none."], "caution": "The crystal's structure or ground state is in some doubt; see the notes after the results.", "structure": {"cell": {"a": 8.454, "c": 4.227}, "sites": [["Mg", "2e", 0, 0.5, 0.5], ["Mg", "4k", 0.2488, 0.2488, 0.5], ["Mg", "4l", 0.2497, 0, 0], ["Mg", "4n", 0.2477, 0.5, 0], ["Co", "1b", 0, 0, 0.5], ["Mn", "1d", 0.5, 0.5, 0.5], ["O", "1a", 0, 0, 0], ["O", "1c", 0.5, 0.5, 0], ["O", "2f", 0, 0.5, 0], ["O", "4j", 0.2499, 0.2499, 0], ["O", "4m", 0.2519, 0, 0.5], ["O", "4o", 0.2428, 0.5, 0.5]], "relaxed_in": "r²SCAN+U (U = 2.3 eV on Co and 1.7 eV on Mn)", "starting_structure": "a calculated one from the Materials Project"}, "values": {"static_permittivity": 10.5, "electronic_permittivity": 3.18, "ionic_permittivity": 7.33, "refractive_index": 1.78, "principal_refractive_indices": [1.778, 1.778, 1.794], "birefringence": 0.015, "reflectance_below_the_gap": 0.079, "electronic_polarisability_Å3_per_formula_unit": 30.4, "static_permittivity_tensor": [[10.5, 0, 0], [0, 10.5, 0], [0, 0, 10.5]], "electronic_permittivity_tensor": [[3.16, 0, 0], [0, 3.16, 0], [0, 0, 3.22]], "born_charges_e": [{"site": "Mg1", "mean": 2.07, "tensor": [[2.08, 0, 0], [0, 2.15, 0], [0, 0, 1.97]]}, {"site": "Mg2", "mean": 2.0, "tensor": [[2.01, 0.15, 0], [0.15, 2.01, 0], [0, 0, 1.98]]}, {"site": "Mg3", "mean": 2.0, "tensor": [[2.01, 0, 0], [0, 1.98, 0], [0, 0, 2.01]]}, {"site": "Mg4", "mean": 2.0, "tensor": [[2.01, 0, 0], [0, 1.98, 0], [0, 0, 2.01]]}, {"site": "Co", "mean": 2.01, "tensor": [[1.95, 0, 0], [0, 1.95, 0], [0, 0, 2.14]]}, {"site": "Mn", "mean": 2.22, "tensor": [[2.17, 0, 0], [0, 2.17, 0], [0, 0, 2.32]]}, {"site": "O1", "mean": -2.02, "tensor": [[-1.74, 0, 0], [0, -1.74, 0], [0, 0, -2.57]]}, {"site": "O2", "mean": -2.07, "tensor": [[-1.84, 0, 0], [0, -1.84, 0], [0, 0, -2.55]]}, {"site": "O3", "mean": -2.04, "tensor": [[-2.06, 0, 0], [0, -2.07, 0], [0, 0, -1.99]]}, {"site": "O4", "mean": -1.98, "tensor": [[-1.98, -0.06, 0], [-0.06, -1.98, 0], [0, 0, -1.98]]}, {"site": "O5", "mean": -2.02, "tensor": [[-2.25, 0, 0], [0, -1.9, 0], [0, 0, -1.9]]}, {"site": "O6", "mean": -2.05, "tensor": [[-2.24, 0, 0], [0, -1.96, 0], [0, 0, -1.94]]}], "infrared_active_frequencies_cm-1": [165, 179, 209, 213, 276, 280, 285, 302, 320, 323, 349, 367, 377, 381, 390, 407, 408, 414, 416, 424, 441, 444, 451, 463, 499, 505, 537, 543, 575, 596], "permittivity_that_each_adds": [0.0, 0.02, 0.12, 0.02, 0.0, 0.01, 0.0, 0.0, 0.0, 0.09, 0.41, 0.0, 0.94, 2.32, 3.11, 0.03, 0.03, 0.01, 0.0, 0.0, 0.0, 0.0, 0.05, 0.02, 0.02, 0.02, 0.06, 0.01, 0.01, 0.0], "other_optical_frequencies_cm-1": [207, 214, 215, 220, 257, 259, 285, 314, 316, 321, 321, 331, 339, 355, 368, 370, 371, 372, 375, 394, 402, 405, 408, 412, 412, 430, 440, 449, 450, 453, 482, 489, 495, 496, 578, 605, 628, 630], "highest_polar_longitudinal_frequency_cm-1": 705}, "ground_state": {"method": "r²SCAN+U", "program": "dft", "energy_above_hull_meV_per_atom": 9, "magnetic_order": "antiferromagnetic"}, "notes_on_the_results": {"notes": ["Of the 7.33 that the ions add to the mean permittivity, 3.11 comes from the vibration at 390 cm⁻¹ (kinetic energy 52% Mg and 46% O), 2.32 from that at 381 cm⁻¹ (60% O and 39% Mg) and 0.94 from that at 377 cm⁻¹ (58% Mg and 35% O). The lowest vibration that adds 0.1 or more is at 209 cm⁻¹ (43% Co, 26% Mn and 24% Mg), and adds 0.12. The polar vibrations' mean frequency, weighted by what each adds and taken over inverse squares, is 375 cm⁻¹.", "The lowest optical vibration's kinetic energy is 39% Mn, 36% Co, 14% O and 11% Mg, and the highest one's 73% O and 27% Mg.", "The structure's symmetry forbids piezoelectricity.", "A comparison in PBEsol, with a U of 3.32 eV on Co and 3.9 eV on Mn, on the crystal relaxed again, gave no result. One of its runs stopped before its end. That relaxation, and any run in PBEsol with phonons or Berry phases, count in this record's times, but not in its values.", "The remaining notes are on the crystal's structure and ground state.", "The lowest calculated mixture of competing phases rests on the fitted energy of Co, with which that metal's compounds are usually off by 0.1 eV for each of its atoms, and seldom by over 0.3. Alloys and other metal-rich compounds of Co are left out in r²SCAN+U, and one of them might lower the mixture."]}, "run_times": {"this_property": ["r²SCAN+U finite-difference Γ-point phonons with their ground state (64 atoms, 30 k-points, spin-polarised): 25 min on 16 vCPUs (AMD EPYC).", "r²SCAN+U single point with Berry-phase polarisation, 53 runs (64 atoms, 4×4×4 k-mesh, spin-polarised): 24 s to 8.9 min each on 16 vCPUs, summing to 3.7 h.", "HSE06 single point (64 atoms, 12 k-points, spin-polarised): 16 min on 16 vCPUs (AMD EPYC).", "HSE06 DFPT permittivity and Born charges with their ground state (64 atoms, 12 k-points, further k-points of its own for the field's response, spin-polarised): 34 min on 32 vCPUs (Intel Xeon).", "PBEsol+U single point, 2 runs (64 atoms, 16 k-points, spin-polarised): 20 to 23 s each on 16 vCPUs (AMD EPYC).", "PBEsol+U search for the lowest filling of the orbitals (64 atoms, 4 k-points, spin-polarised, light settings): 2.1 min on 16 vCPUs (AMD EPYC).", "PBEsol+U relaxation, 2 runs (64 atoms, spin-polarised): 47 s (16 k-points, 6 steps) and 49 s (96 k-points, 2 steps) on 16 vCPUs (AMD EPYC).", "PBEsol+U single point with band energies, 2 runs (64 atoms, 96 k-points, spin-polarised): 77 s (bands at 47 k-points) and 79 s (bands at 33 k-points) on 16 vCPUs (AMD EPYC).", "PBEsol+U DFPT Γ-point phonons, permittivity and Born charges with their ground state, unfinished (64 atoms, 32 k-points, spin-polarised): 7.5 h on 32 vCPUs (Intel Xeon).", "Together these used 331 vCPU-hours."]}}